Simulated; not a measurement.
{"formula": "BiIBr4", "space_group": "C2/c", "property": "spin–orbit splittings at the band edges", "method": {"name": "r²SCAN with spin–orbit coupling", "program": "dft", "known_error": "In our tests on 11 semiconductors with no atom heavier than tellurium, r²SCAN's split-off energies were typically 5% under the measured ones (in Carrier and Wei, arXiv:cond-mat/0403409), while its gaps are usually too narrow, and its spin splittings have had only one test against measurement (Sakano et al., arXiv:1205.3005)."}, "notes": ["The bands, and so the gap, were made self-consistent with spin–orbit coupling, with no atom moved.", "The crystal has an inversion, which with time reversal keeps every level twofold, so no band's spins are split.", "Coordinates of k are in the reciprocal axes of the conventional cell.", "The remaining notes are on the crystal's structure and ground state.", "The gap of a halide in r²SCAN+rVV10 is typically 25 to 35% too narrow, by our tests.", "With spin–orbit coupling a gap in r²SCAN+rVV10 is usually too narrow, so it needn't be nearer the real one than the gap without."], "caution": "The crystal's structure or ground state is in some doubt; see the notes after the results.", "structure": {"cell": {"a": 6.532, "b": 20.442, "c": 6.994, "beta": 92.8}, "sites": [["Bi", "4e", 0, 0.0588, 0.25], ["I", "4e", 0, 0.6652, 0.25], ["Br", "8f", 0.162, 0.1623, 0.0061], ["Br", "8f", 0.2576, 0.036, 0.5937]], "relaxed_in": "r²SCAN+rVV10", "starting_structure": "a calculated one from the Alexandria database"}, "values": {"r²SCAN_gap_without_the_coupling_eV": 2.09, "r²SCAN_gap_with_the_coupling_eV": 1.47, "valence_top_at": "zone-boundary point k = (0, 1, 0)", "conduction_bottom_at": "near k = (0.42, 1, 0.06)", "valence_spin_splitting_meV": 0, "valence_spin_splitting_coefficient_α_eV_Å": 0, "conduction_spin_splitting_meV": 0, "conduction_spin_splitting_coefficient_α_eV_Å": 0}, "ground_state": {"method": "r²SCAN+rVV10", "program": "dft", "energy_above_hull_meV_per_atom": 50, "magnetic_order": "none"}, "notes_on_the_results": {"notes": ["Without the coupling, the valence edge at the zone-boundary point k = (0, 1, 0) has three levels within 584 meV. With it, the second pair of levels there lies 373 meV lower than the first, and the third 731 meV lower. The closest fit to one threefold level has a split-off energy of 387 meV. That doesn't count as a value, since levels so far apart may be unrelated, and fit by chance.", "Without the coupling, the conduction edge isn't a threefold level that lies clear of the other bands, so it gets no split-off energy.", "The remaining notes are on the crystal's structure and ground state.", "The crystal's relaxation moved far from the starting structure."]}, "run_times": {"this_property": ["r²SCAN single point (12 atoms, 24 k-points): 12 s on 4 vCPUs (Intel Xeon).", "r²SCAN single point (12 atoms, 108 k-points): 13 s on 16 vCPUs (Intel Xeon).", "r²SCAN single point with band energies, 3 runs (12 atoms, 24 k-points): from 16 s (bands at 82 k-points) to 23 s (bands at 45 k-points) on 16 vCPUs (Intel Xeon), summing to 57 s.", "r²SCAN+SOC single point with band energies (12 atoms, 24 k-points, with a search for the band edges over many further k-points): 34 s on 16 vCPUs (Intel Xeon).", "Together these used 29 vCPU-minutes."]}}